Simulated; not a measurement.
{"formula": "Sr2P3", "space_group": "P2_1/c", "property": "refractive index and optical absorption", "method": {"name": "r²SCAN+rVV10 by independent particles, moved to HSE06's gap, without excitons, local fields, phonons or spin–orbit coupling", "program": "dft", "known_error": "In our tests on 54 crystals with direct gaps over 1.2 eV, it missed the refractive index measured below the gap by 3% on average, while Abbe numbers were about a quarter too high, and absorption near the edge was often only half the measured."}, "notes": ["Local fields, which are strong in a molecule or a molecular ion, would lower the index most along its bonds, and can halve the birefringence.", "The onsets share the error of HSE06's gap. In our tests on 150 semiconductors to which it gave 1 to 4 eV, HSE06 missed the measured gap by 0.3 eV on average, and was up to about 1 eV too narrow in ionic ones.", "Coordinates of k are in the reciprocal axes of the conventional cell.", "The remaining notes are on the crystal's structure and ground state.", "The gap in r²SCAN+rVV10 is typically 20 to 30% too narrow, by our tests."], "structure": {"cell": {"a": 6.061, "b": 11.687, "c": 13.851, "beta": 90.63}, "sites": [["Sr", "4e", 0.0472, 0.0217, 0.2599], ["Sr", "4e", 0.2469, 0.6243, 0.5155], ["Sr", "4e", 0.2526, 0.1255, 0.4908], ["Sr", "4e", 0.4516, 0.7284, 0.267], ["P", "4e", 0.0226, 0.238, 0.6631], ["P", "4e", 0.1108, 0.2026, 0.818], ["P", "4e", 0.2303, 0.1386, 0.0784], ["P", "4e", 0.2657, 0.6077, 0.0868], ["P", "4e", 0.3806, 0.0549, 0.8258], ["P", "4e", 0.4741, 0.0142, 0.6733]], "relaxed_in": "r²SCAN+rVV10", "starting_structure": "a guess, made by putting other elements into another crystal's structure, and relaxing or resizing it with learned potentials"}, "values": {"refractive_index_at_long_wavelengths": 3.03, "electronic_permittivity": 9.21, "refractive_index_at_589_nm": 3.84, "refractive_index_at_589_nm_by_polarisation": {"along a": 3.46, "along b": 3.88, "along c": 4.16}, "birefringence_at_long_wavelengths": 0.234, "birefringence_at_589_nm": 0.709, "abbe_number": null, "onset_of_direct_absorption_at_1_per_μm_eV": 1.82, "onset_above_band_gap_eV": 0.13, "onset_of_direct_absorption_at_10_per_μm_eV": 2.06, "direct_absorption_at_589_nm_per_μm": 11, "efficiency_of_an_ideal_solar_cell_0.5_μm_thick_by_direct_absorption_percent": 24.6}, "ground_state": {"method": "r²SCAN+rVV10", "program": "dft", "energy_above_hull_meV_per_atom": 28, "magnetic_order": "none"}, "notes_on_the_results": {"notes": ["Every transition is moved up by 0.41 eV, which makes the least direct gap 1.77 eV, as in HSE06. The band gap in HSE06 is 1.70 eV, and without phonons nothing is absorbed between the two.", "The transition across r²SCAN+rVV10's least direct gap, at a point near k = (0.18, 0, 0.38), is weak: its Kane energy 2|p|²/m is 0.19 eV, as a mean over polarisations. The first transition at that point whose mean Kane energy is 1 eV or more lies 0.92 eV higher.", "Some polarisation reaches 1 per μm at 1.78 eV, and at 1.89 eV all of them do, a spread of 0.11 eV. The first polarisation lies at 37° from a and the last along b, 90° apart.", "Up to 9 eV, the mean ε₂, smoothed by 0.1 eV, has peaks of 11 at 3.2 eV and 11 at 4.0 eV.", "Light of 589 nm lies above the direct gap, so the index there is the real part of a complex one, which we haven't tested and which can change fast with the wavelength. The mean index doesn't rise from 656 nm to 486, where it is 3.77 and 3.76, so it has no Abbe number.", "Sunlight (AM1.5G) offers 22.6 mA/cm² above the band gap of 1.70 eV, of which a film 500 nm thick on a mirror, with no reflection at its front, absorbs 19.2 by direct transitions. With only the radiative loss of a perfect absorber with that gap, a film's efficiency would be 24.6%."]}, "run_times": {"this_property": ["HSE06 single point with band energies (40 atoms, 6 k-points, bands at 9 k-points): 33 s on 32 vCPUs (AMD EPYC).", "r²SCAN+rVV10 single point with independent-particle optics (40 atoms, 16 k-points, 8-point k-mesh for the optics, 398 bands, k·p interpolation between the k-points): 82 s on 16 vCPUs (AMD EPYC).", "r²SCAN+rVV10 single point with independent-particle optics (40 atoms, 16 k-points, 1 k-point for the optics, 139 empty bands): 44 s on 16 vCPUs (AMD EPYC).", "Together these used 51 vCPU-minutes."]}}